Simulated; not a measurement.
{"formula": "BaMn2Ti2O7", "space_group": "Imm2", "property": "altermagnetism and spin splitting", "method": {"name": "r²SCAN+U (U = 1.7 eV on Mn and 1.4 eV on Ti)", "program": "dft", "known_error": "Its classing of a given order agreed with a second analysis for all 137 antiferromagnets in our tests, and r²SCAN overstated the largest splitting by 40% in the one metal that we set against photoemission (Yang et al., arXiv:2405.12575)."}, "notes": ["These values belong to the calculated collinear order, which may well not be the real one, and another order would have others.", "In the calculated order, spins are opposed in all of the Mn–Mn pairs at 3.27 Å and in none at 3.89 Å. The real crystal's pattern can be another.", "The remaining notes are on the crystal's structure and ground state.", "In our tests on oxides of divalent Mn or Ni, the gap in r²SCAN with a U was mostly too narrow, by up to 1.8 eV.", "r²SCAN+U can choose the wrong magnetic order, or give one to a crystal that really has none."], "caution": "Some of these results are doubtful; see the notes after them.", "values": {"is_altermagnet": true, "largest_spin_moment_within_a_sphere_μB": 4.08, "wave_type": "d", "mean_splitting_in_the_top_1_eV_of_filled_states_eV": 0.011, "mean_splitting_in_the_bottom_1_eV_of_empty_states_eV": 0.012, "largest_splitting_in_those_filled_states_eV": 0.072, "is_clearly_below_other_sorts_of_order": false, "best_other_order_less_best_altermagnet_meV_per_magnetic_atom": 0.2}, "structure": {"cell": {"a": 3.892, "b": 15.93, "c": 5.184}, "sites": [["Ba", "2a", 0, 0, 0], ["Mn", "4d", 0, 0.2626, 0.4666], ["Ti", "4d", 0, 0.3882, 0.9871], ["O", "2b", 0, 0.5, 0.8574], ["O", "4d", 0, 0.1176, 0.4253], ["O", "4d", 0, 0.2725, 0.8643], ["O", "4d", 0, 0.3883, 0.3318]], "relaxed_in": "r²SCAN+U (U = 1.7 eV on Mn and 1.4 eV on Ti)", "starting_structure": "a calculated one from the Alexandria database"}, "ground_state": {"method": "r²SCAN+U", "program": "dft", "energy_above_hull_meV_per_atom": 47, "magnetic_order": "antiferromagnetic"}, "notes_on_the_results": {"notes": ["It is an altermagnet, of d-wave type. No translation or inversion takes one spin's atoms to the other's, but a twofold rotation does. So the two spins' bands are split, with a sign that changes across two surfaces through Γ. Of the orders that were searched, the best that isn't an altermagnet lies within 0.5 meV per Mn of it, which is too close to rank. That compares the best order of each sort on the structure and k-points of the search's rougher runs, and so leaves out what each gains by relaxing. The two oppose about the same shares of the near pairs of spins, so a list of orders by those shares may show them as one. An order that alternates from cell to cell is no altermagnet. For each of the 4 distinct ways to double the cell, the one that is most like this order was also run, with no atom moved from this order's own relaxed structure. The lowest of those, which alternates across the (010) planes, lies within 0.5 meV per Mn of it, which is too close to rank. The energy that is given for the best other order counts the lowest of the doubled cells too.", "The splittings leave out spin–orbit coupling, and are between each band and the same band of the other spin at its k-point. A mean splitting is over a mesh of 1,009 k-points that is skewed to keep off the planes where symmetry allows no splitting. The largest splitting found in the top 1 eV of the filled states is 0.072 eV, between −0.95 and −0.88 eV from the valence top, at the zone-boundary point k = (0, 0.5, 0.5). Bands are paired in order of energy, which understates a splitting where they cross. Here k is in the reciprocal axes of the conventional cell."]}, "run_times": {"this_property": ["r²SCAN+U single point with band energies (12 atoms, 240 k-points, bands at 504 k-points, spin-polarised): 45 s on 16 vCPUs (AMD EPYC).", "r²SCAN+U single point (12 atoms, 120 k-points, spin-polarised): 26 s on 4 vCPUs (AMD EPYC).", "r²SCAN+U single point, 4 runs (24 atoms, 60 k-points, spin-polarised): 14 to 21 s each on 16 vCPUs (AMD EPYC), summing to 66 s.", "Together these used 31 vCPU-minutes."]}}